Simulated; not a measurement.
{"formula": "La7Ag", "space_group": "Fm-3m", "property": "optical response and colour of a metal", "method": {"name": "r²SCAN", "program": "dft", "known_error": "In our tests on 21 metals, its reflectance near 633 nm missed the measured one by 4 percentage points in the median, but by 19 to 28 in copper, TiN and AuAl₂, and in an earlier test by 38 in VN."}, "notes": ["The spectrum is that of independent particles, without local fields or spin–orbit coupling. The free electrons' damping isn't calculated, but taken as 0.1 eV. The transitions between bands are smeared by 0.1 eV, and their lifetimes, which would smooth peaks and dips, are left out.", "A reflectance is a flat surface's at normal incidence, and the colour is that of its mirror reflection in daylight. They and ε are means over polarisations. The film is free-standing and has that mean ε, and the sunlight is AM1.5G. The sphere is far smaller than the wavelength, and a value for a range is a mean over photon energy. The dip is the lowest clear local minimum from 390 to 750 nm, and its place is only rough.", "r²SCAN misplaces the f levels of La, so the transitions from or to them are unreliable.", "The lowest plasmon is taken as the first energy at which ε₁ rises through zero with an ε₂ under 2, or under 5 if that zero is sharp. The strongest peak of energy loss can lie far higher. Over 8 eV ε₁ often grazes zero, so the plasmon can be many eV wide, and another zero could have counted. Its energy hasn't been tested against measurement."], "values": {"unscreened_plasma_energy_of_free_electrons_eV": 3.08, "lowest_plasmon_eV": 9.66, "interband_onset_eV": null, "reflectance_percent": {"450 nm": 74, "550 nm": 75, "633 nm": 73, "650 nm": 74}, "permittivity_at_633_nm": {"ε1": -17, "ε2": 20}, "dip_in_reflectance": {"wavelength_nm": 610, "reflectance_percent": 72}, "interband_ε2": {"0.5 eV": 128, "0.75 eV": 93, "1 eV": 74, "1.25 eV": 48, "1.5 eV": 35, "2 eV": 20, "3 eV": 7.7, "5 eV": 4.2}, "plasmonic_quality_−ε1/ε2_at_633_nm": 0.86, "colour_CIELAB": {"L*": 89, "a*": -2, "b*": 1, "C*": 2}, "sunlight_absorbed_by_an_opaque_piece_percent": 25, "daylight_through_a_10_nm_film_percent": 20, "absorption_of_a_small_sphere_in_water_um2_per_um3": {"400 to 700 nm": 14, "700 to 1350 nm": 2.6}, "mean_interband_ε2_from_800_to_2500_nm": 71}, "structure": {"cell": {"a": 10.241}, "sites": [["La", "4a", 0, 0, 0], ["La", "24d", 0, 0.25, 0.25], ["Ag", "4b", 0.5, 0.5, 0.5]], "relaxed_in": "r²SCAN", "starting_structure": "a calculated one from the Alexandria database"}, "ground_state": {"method": "r²SCAN", "program": "dft", "energy_above_hull_meV_per_atom": 79, "magnetic_order": "none"}, "notes_on_the_results": {"notes": ["With the transitions between bands, the lowest plasmon lies at 9.66 eV, where the mean ε₁ rises through zero and ε₂, with the free electrons' part, is 0.43.", "The mean ε₂ of the transitions between bands is already over 1 at 0.3 eV, the lowest energy that is looked at, so no onset is given. A clear window, in which it stays under 1 just above the plasmon, is looked for only where the plasmon lies under 5 eV.", "The absorption of a small sphere of it in water has no strong, clear peak between 0.5 and 5 eV, but rises to 124 μm² per μm³ by 5 eV. The sphere's plasmon needs ε₁ near −3.5 and a small ε₂."]}, "run_times": {"this_property": ["r²SCAN single point with independent-particle optics (8 atoms, 6×6×6 k-mesh, 205 bands, k·p interpolation between the k-points): 80 s on 4 vCPUs (Intel Xeon)."]}}